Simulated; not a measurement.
{"formula": "BaAcAlS4", "space_group": "P2_1/m", "property": "band gap", "method": {"name": "HSE06, without phonons or spin–orbit coupling, but for the values that name the coupling", "program": "dft", "known_error": "In our tests on 150 semiconductors to which it gave 1 to 4 eV, HSE06 missed the measured gap by 0.3 eV on average, and was up to about 1 eV too narrow in ionic ones."}, "notes": ["The change that spin–orbit coupling makes to the gap is from HSE06 made self-consistent with it.", "Coordinates of k are in the reciprocal axes of the conventional cell."], "structure": {"cell": {"a": 6.742, "b": 6.711, "c": 8.625, "beta": 108.18}, "sites": [["Ba", "2e", 0.2255, 0.25, 0.4302], ["Al", "2e", 0.7184, 0.25, 0.8029], ["Ac", "2e", 0.275, 0.25, 0.948], ["S", "2e", 0.9005, 0.25, 0.0699], ["S", "2e", 0.9161, 0.25, 0.6387], ["S", "4f", 0.5037, 0.0054, 0.246]], "relaxed_in": "r²SCAN+rVV10", "starting_structure": "a calculated one from the Alexandria database"}, "values": {"band_gap_eV": 2.86, "gap_type": "indirect", "valence_top_at": "Γ", "conduction_bottom_at": "zone-boundary point k = (0.5, 0, 0)", "least_direct_gap_eV": 3.05, "least_direct_gap_at": "zone-boundary point k = (0.5, 0, 0)", "band_gap_with_spin_orbit_eV": 2.85, "least_direct_gap_with_spin_orbit_eV": 3.05}, "ground_state": {"method": "r²SCAN+rVV10", "program": "dft", "energy_above_hull_meV_per_atom": 0, "band_gap_eV": 2.33, "band_gap_with_spin_orbit_eV": 2.33, "magnetic_order": "none"}, "run_times": {"this_property": ["HSE06 single point with band energies, 2 runs (14 atoms): 15 s (12 k-points, bands at 1 k-point) and 51 s (24 k-points, bands at 3 k-points) on 16 vCPUs (Intel Xeon).", "HSE06+SOC single point with band energies (14 atoms, 12 k-points, bands at 1 k-point): 3.5 min on 32 vCPUs (Intel Xeon).", "Together these used 2.2 vCPU-hours."]}}